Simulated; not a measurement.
{"formula": "Sr4Nb2O9", "space_group": "P6_3/m", "property": "point defect", "of": {"defect": "interstitial H"}, "method": {"name": "DD-RSH-CAM supercell at one k-point, with the atoms held where r²SCAN left them after a search in PBEsol, and corrected for its size", "program": "VASP 6.6.1, with our DFT code for the band gap and the permittivities, and pydefect 0.10.1 for the correction", "known_error": "Hydrogen's levels were 0.13 eV from measured ones on average in eight semiconductors, though in wide gaps it came out deep where a shallow state is also seen."}, "notes": ["Charges from +1 to −1 were calculated, in a supercell of 90 atoms whose images lie 10.2 Å apart. There, at one mean-value k-point, away from Γ, VASP relaxed eleven defect structures with PBEsol, and then, with r²SCAN, the best at each charge that the defect held. A relaxation stops, often at its first step in the second functional, once it is predicted to gain under 4 meV more in the first or 8 meV in the second, and that gain is counted. One that runs out of steps may have up to 50 meV left. The size correction (after Kumagai and Oba) uses a static permittivity of 16.5 to 19.6 by axis.", "VASP then ran DD-RSH-CAM on three of the defect's structures and on the perfect cell, with the atoms held. Those are the states that were stable in r²SCAN or might become so, and the hybrid hasn't tested any other charge. The valence-band top is the perfect cell's highest level, moved by r²SCAN's step from its k-point to the true top, and the gap of 7.1 eV is DD-RSH-CAM's by our DFT code. DD-RSH-CAM's share of exact exchange falls from 100% at short range to 28% at long range, which is the inverse of the crystal's electronic permittivity, and is half way between at 0.3 Å. Where a band edge is made of d levels whose shell isn't full, DD-RSH-CAM's gap can be far too wide: by 1 to 3 eV in the monoxides from MnO to NiO (Liu et al., 2020, J. Phys.: Condens. Matter 32, 015502). In our tests it is 0.7 eV too wide in TiO₂, whose shell is empty, and in LiCoO₂, whose cobalt has no moment, it is 6.5 eV where HSE06 gives 4.2.", "Only its likeliest places were calculated, so a lower one may have been missed. Only the nearest neighbours are listed, so longer bonds may be left out.", "The remaining notes are on the crystal's structure and ground state.", "In a wide-gap oxide of Ti, V, Nb, Ta, Mo or W, the gap in r²SCAN is typically 0 to 15% below the measured edge of absorption, by our tests."], "caution": "Some of these results are doubtful; see the notes after them.", "values": {"host_band_gap_eV": 7.13, "stable_charges": [1, -1], "transition_levels": [{"charges": "+1/-1", "above_valence_band_eV": 5.01, "below_conduction_band_eV": 2.12}]}, "structure": {"cell": {"a": 5.883, "c": 15.692}, "sites": [["Sr", "2a", 0, 0, 0.25], ["Sr", "2b", 0, 0, 0], ["Sr", "4f", "1/3", "2/3", 0.1389], ["Nb", "4f", "1/3", "2/3", 0.6542], ["O", "6h", 0.448, 0.0374, 0.25], ["O", "12i", 0.0826, 0.3501, 0.6032]], "relaxed_in": "r²SCAN", "starting_structure": "a calculated one from the Materials Project"}, "ground_state": {"method": "r²SCAN", "program": "our DFT code", "energy_above_hull_meV_per_atom": 0, "magnetic_order": "none"}, "notes_on_the_results": {"notes": ["As the Fermi level rises through the gap, the defect's charge goes from +1 to −1. (+1/−1) lies 5.01 eV above the valence-band top and 2.12 eV below the conduction-band bottom. It takes more than one electron at once (negative U), and there the charge 0 lies 0.12 eV higher.", "Counting from the valence-band top, the study from r²SCAN's energies, in HSE06's gap of 5.4 eV, has (+1/−1) at 3.66 eV. That puts (+1/−1) 1.75 eV below HSE06's conduction-band bottom.", "At a charge of +1, it has 1 O at 1.02 Å, and 2 O atoms have moved 0.6 to 0.8 Å towards it. At a charge of −1, it has 1 Nb at 1.92 Å and 1 Sr at 2.46 Å.", "At a charge of 0, DD-RSH-CAM leaves a force of 0.8 eV/Å, net of any in the perfect cell, on an atom of a localised state that misses being stable by 0.12 eV, so that state might gain up to some tenths of an eV by relaxing.", "The remaining notes are on the crystal's structure and ground state.", "The crystal's relaxation began in space group P-1 with 30 atoms in the primitive cell, and ended within 0.03 Å of the higher symmetry of space group P6_3/m."]}, "run_times": {"this_property": ["Our DFT code, r²SCAN DFPT permittivity and Born charges with their ground state (30 atoms, 24 k-points, 32-point k-mesh for the field's response in a reduced basis): 9.1 min on 16 vCPUs (Intel Xeon).", "Our DFT code, RPA@r²SCAN dielectric matrix at one q-point with its ground state (30 atoms, 4 k-points, 1,962 empty bands, 150 eV screening cutoff): 3.0 min on 16 vCPUs (Intel Xeon).", "Our DFT code, DD-RSH-CAM single point (30 atoms, 16 k-points): 2.3 min on 16 vCPUs (AMD EPYC).", "Our DFT code, DD-RSH-CAM's screened stand-in single point with band energies (30 atoms, 16 k-points, bands at 1 k-point): 2.3 min on 16 vCPUs (AMD EPYC).", "Our DFT code, r²SCAN single point, 2 runs (30 atoms): 16 s (24 k-points) and 48 s (112 k-points) on 16 vCPUs (Intel Xeon).", "Our DFT code, HSE06 single point with band energies (30 atoms, 16 k-points, bands at 1 k-point): 4.0 min on 16 vCPUs (Intel Xeon).", "Our DFT code, r²SCAN single point with band energies (30 atoms, 50 k-points, bands at 4 k-points): 13 s on 16 vCPUs (Intel Xeon).", "Our DFT code, r²SCAN DFPT Γ-point phonons, permittivity and Born charges with their ground state (30 atoms, 24 k-points, 32-point k-mesh for the field's response in a reduced basis): 37 min on 16 vCPUs (Intel Xeon).", "pydefect, finite-size charge corrections, 13 runs: 2 to 3 s each on 4 vCPUs (AMD EPYC), summing to 31 s.", "Its runs, timed or not, include those on the perfect crystal, and the semilocal search for the defect's structures."]}}